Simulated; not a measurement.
{"formula": "V7Rh6", "space_group": "R-3m", "property": "relaxed structure and formation energy", "method": {"name": "r²SCAN", "program": "dft", "known_error": "On magnetic metals in our tests, it missed measured formation enthalpies by 0.08 eV per atom and volumes by 2% on average. Its competing phases and elements may have used any of our builds. Put on one zero, their energies agreed within 0.13 meV per atom in nine of ten, but about one magnetic run in fifty ended in another state."}, "notes": ["The hull is built from a list of measured and predicted phases of these elements, in the same method. Most of those were relaxed by a learned potential and then loosely by DFT, which in a few left the potential's cell as it was.", "In our tests the cohesive energies of 22 transition metals missed by 0.4 eV per atom on average, and a compound carries its elements' errors in proportion.", "The states at the Fermi level are averaged over about 0.1 eV.", "A label such as V1 counts that element's sites, in the structure's order.", "The formation energy is relative to bcc V and fcc Rh.", "Our list of phases has no other structure of this formula, so none was compared.", "r²SCAN can give a metal moments that are too large, or that the real one lacks, and can choose the wrong order.", "r²SCAN's large moments on V made several metals' volumes over 5% too large in our tests."], "caution": "Some of these results are doubtful; see the notes after them.", "structure": {"cell": {"a": 5.092, "c": 24.58}, "sites": [["V", "3a", 0, 0, 0], ["V", "6c", 0, 0, 0.1646], ["V", "6c", 0, 0, 0.3541], ["V", "6c", 0, 0, 0.4569], ["Rh", "18h", 0.1639, 0.8361, 0.7455]], "relaxed_in": "r²SCAN", "before_relaxation": {"source": "a guess, made by putting other elements into a known structure and scaling its cell", "space_group": "R-3m", "cell": {"a": 4.85, "c": 25.635}, "sites": [["V", "3a", 0, 0, 0], ["V", "6c", 0, 0, 0.1668], ["V", "6c", 0, 0, 0.3457], ["V", "6c", 0, 0, 0.4509], ["Rh", "18h", 0.1628, 0.8372, 0.7442]]}}, "values": {"formation_energy_eV_per_atom": -0.234, "energy_above_hull_meV_per_atom": 197, "cohesive_energy_eV_per_atom": 5.26, "band_gap_eV": 0.0, "states_at_fermi_level_per_eV_per_atom": 0.78, "unenhanced_sommerfeld_coefficient_mJ_per_K2_per_mol_of_atoms": 1.84, "density_g_per_cm3": 8.79, "volume_Å3_per_atom": 14.15, "magnetic_order": "antiferromagnetic", "kind_of_order_is_decided_in_this_method": true, "net_moment_μB_per_formula_unit": 0.0, "dimensions_of_bonding": 3, "is_polar": false, "nearest_neighbours_Å": {"V–V": 2.12, "V–Rh": 2.45}, "neighbours": {"V1": "6 Rh at 2.45 Å and 6 V at 2.98 Å [icosahedron]", "V2": "6 Rh (3 at 2.58 and 3 at 2.64 Å) and 9 V (3 at 2.94, 3 at 3.11 and 3 at 3.14 Å)", "V3": "7 V (1 at 2.53, 3 at 2.98 and 3 at 3.11 Å) and 9 Rh (3 at 2.84 and 6 at 2.92 Å)", "V4": "8 V (1 at 2.12, 1 at 2.53 and 6 at 3.11 to 3.14 Å) and 6 Rh at 2.77 Å", "Rh": "8 V at 2.45 to 2.92 Å and 4 Rh (2 at 2.50 and 2 at 2.59 Å) [icosahedron]"}, "lowest_mixture_of_other_formulas": [{"formula": "VRh", "space_group": "Cmmm", "share_of_atoms": 0.846, "formation_energy_eV_per_atom": -0.442, "structure_is_from": "the Materials Project"}, {"formula": "V3Rh", "space_group": "Pm-3n", "share_of_atoms": 0.154, "formation_energy_eV_per_atom": -0.365, "structure_is_from": "the Materials Project"}], "energy_above_that_mixture_meV_per_atom": 197}, "notes_on_the_results": {"notes": ["DFT reaches this structure both by itself and after a learned potential has taken the relaxation's first steps. No distortion of lower symmetry was looked for, except any that an order of spins or orbitals brings, so the crystal may be unstable against one.", "In its magnetic order, a distortion shifts atoms by up to 0.02 Å, which is averaged out in the structure that is given."]}, "run_times": {"relaxation_and_ground_state": ["The learned potential PET-OMat, first guess at the structure, which DFT may not use (13 atoms): 11 s on 4 vCPUs (AMD EPYC).", "r²SCAN single point, 2 runs (13 atoms, spin-polarised): 1.7 min (49 k-points) and 1.8 min (50 k-points) on 4 vCPUs (AMD EPYC).", "r²SCAN relaxation, 4 runs (spin-polarised): from 9 s (13 atoms, 108 k-points, 9 steps) to 51 s (26 atoms, 120 k-points, 6 steps) on 16 vCPUs (AMD EPYC), summing to 98 s.", "r²SCAN single point, 30 runs (13 atoms, light settings): from 9 s (196 k-points) to 38 s (196 k-points, spin-polarised) on 4 vCPUs (AMD EPYC), summing to 13 min.", "r²SCAN single point, 24 runs (spin-polarised): from 11 s (26 atoms, 98 k-points, light settings) to 1.7 min (26 atoms, 128 k-points, light settings) on 16 vCPUs, summing to 15 min.", "r²SCAN single point with band energies (26 atoms, 256 k-points, bands at 210 k-points, spin-polarised): 3.0 min on 16 vCPUs (Intel Xeon).", "Together these used 6.3 vCPU-hours."]}}